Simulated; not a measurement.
{"series": "As between the atoms in 3C-SiC, at each charge, as a scatterer of heat", "what_changes": "the charge", "about": "These values are gathered from the members' own records, and the series may have further members that aren't given here. A pair of members is compared in the methods that have both. The methods disagree on it if two put it in opposite orders, each by more than any stated margin, and it's otherwise too close to tell if one is within that margin. Signs are counted likewise. A percentage is null where the mean size is within the margin. Agreement between methods doesn't show that they're right.", "quantities": [{"quantity": "the thermal resistivity that 1e20 defects per cm³ add at 300 K, in m K/kW", "methods_and_checks": ["Each value is from VASP's force constants in that method, our T-matrix for one defect, and phono3py's Boltzmann equation, with our own sum over the three lowest branches. HSE06 and PBEsol take part of their force constants from r²SCAN, so the three aren't independent. Scattering by free carriers is left out, and for dopants that give them the measured added resistivity is typically four times r²SCAN's. For other impurities r²SCAN's is typically off by a factor of 1.6, either way. Both missed our pass mark of 1.5. Defects nearly always lower the conductivity, so the tally of signs says little here."], "members": [{"member": "a charge of +5", "r²SCAN": 3.84, "HSE06": 3.79, "PBEsol": 4.25}, {"member": "a charge of +1", "note": "It's rough in HSE06, for a reason that its own record gives.", "r²SCAN": 5.16, "HSE06": 5.79}], "agreement": {"all methods": {"on_each_member's_sign": {"agree": 2, "disagree": 0}, "on_each_pair's_order": {"agree": 1, "disagree": 0}}, "HSE06 against r²SCAN": {"on_each_member's_sign": {"agree": 2, "disagree": 0}, "on_each_pair's_order": {"agree": 1, "disagree": 0}, "mean_difference": 0.29, "mean_absolute_difference_as_percent_of_the_mean_size": 7.6, "mean_absolute_difference_in_changes_between_members_as_percent_of_their_mean_size": 51.5}}}, {"quantity": "the fall in the conductivity, as a mean over directions, at 300 K with 1e20 defects per cm³, in per cent", "methods_and_checks": ["Each value is from VASP's force constants in that method, our T-matrix for one defect, and phono3py's Boltzmann equation, with our own sum over the three lowest branches. HSE06 and PBEsol take part of their force constants from r²SCAN, so the three aren't independent. Scattering by free carriers is left out, and for dopants that give them the measured added resistivity is typically four times r²SCAN's. For other impurities r²SCAN's is typically off by a factor of 1.6, either way. Both missed our pass mark of 1.5. Defects nearly always lower the conductivity, so the tally of signs says little here."], "members": [{"member": "a charge of +5", "r²SCAN": 64.7, "HSE06": 66.2, "PBEsol": 66.3}, {"member": "a charge of +1", "note": "It's rough in HSE06, for a reason that its own record gives.", "r²SCAN": 71.1, "HSE06": 75.0}], "agreement": {"margin": 1.0, "all methods": {"on_each_member's_sign": {"agree": 2, "disagree": 0}, "on_each_pair's_order": {"agree": 1, "disagree": 0}}, "HSE06 against r²SCAN": {"on_each_member's_sign": {"agree": 2, "disagree": 0}, "on_each_pair's_order": {"agree": 1, "disagree": 0}, "mean_difference": 2.7, "mean_absolute_difference_as_percent_of_the_mean_size": 4.0, "mean_absolute_difference_in_changes_between_members_as_percent_of_their_mean_size": 37.5}}}]}